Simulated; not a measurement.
{"formula": "NbSe2", "space_group": "R3m", "property": "magnetic ground state among collinear orders", "method": {"name": "r²SCAN+rVV10", "program": "dft", "known_error": "On metals with no moment on V to Ni or in an f shell in our tests, it told rightly whether a magnet has a net moment or is an antiferromagnet in 4 of 7, gave moments to 7 of 18 that have no magnetic order, and made weak magnets' moments several times too large."}, "notes": ["The moments are spins alone, and a site's is that within a sphere whose radius is about 0.4 of its atom's shortest bond.", "r²SCAN+rVV10 can give a metal moments that are too large, or that the real one lacks, and can choose the wrong order."], "caution": "Some of these results are doubtful; see the notes after them.", "values": {"magnetic_order": "ferromagnetic", "kind_of_order_is_decided_in_this_method": false, "net_moment_μB_per_formula_unit": 0.89, "magnetisation_T": 0.15, "site_moments_μB": {"Nb": 0.54}, "spin_polarisation_at_fermi_level_percent": -70, "list_of_orders": [{"order": "parallel spins", "energy_meV_per_magnetic_atom": 0}, {"order": "spins opposed in 1/3 of the Nb–Nb pairs at 3.47 Å and 1/6 at 6.77 Å (0.2 to 0.5 μB on Nb)", "energy_meV_per_magnetic_atom": 2.0}, {"order": "spins opposed in 1/3 of the Nb–Nb pairs at 3.47 Å and 5/6 at 6.77 Å (0.2 to 0.5 μB on Nb)", "energy_meV_per_magnetic_atom": 2.6}, {"order": "spins opposed in none of the Nb–Nb pairs at 3.47 Å and all at 6.77 Å", "energy_meV_per_magnetic_atom": 3.1}]}, "structure": {"cell": {"a": 3.473, "c": 19.378}, "sites": [["Nb", "3a", 0, 0, 0], ["Se", "3a", 0, 0, 0.2474], ["Se", "3a", 0, 0, 0.4196]], "relaxed_in": "r²SCAN+rVV10", "starting_structure": "a measured one from the Crystallography Open Database"}, "ground_state": {"method": "r²SCAN+rVV10", "program": "dft", "energy_above_hull_meV_per_atom": 0}, "notes_on_the_results": {"notes": ["By their coarse meshes of k-points, the list's energies can be several meV off.", "The polarisation is averaged over about 0.1 eV, and is negative since it favours the minority spin.", "The magnetic order is undecided, since the lowest states are too close to rank with confidence. One of them has opposed spins and no net moment, and the values are for another.", "This is the lowest state found from nine collinear starts. The list's distances and energies, per Nb, are from rougher runs with fewer k-points, on the structure relaxed from parallel spins. With the two compared states relaxed and with the full k-points, the best other state lies 0.8 meV per Nb higher. The gap depends on the order: in r²SCAN+rVV10 and on the same k-points, another state, with opposed spins and no net moment, has a gap of 0.26 eV. The list leaves out the state without moments, which lies at +56.", "It isn't a half-metal: the minority spin has a gap of 0.20 eV, but the Fermi level lies 0.07 eV above it."]}}